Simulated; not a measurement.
{"formula": "Ga3AlP4", "space_group": "P-43m", "property": "a dopant's or impurity's charge states, levels and formation energy", "of": {"defect": "Te on P's site"}, "series": ["Guests on P's site in Ga3AlP4 (P-43m)", "Te on P's site in different crystals"], "results": {"r²SCAN": {"method": {"name": "r²SCAN supercell at one k-point, searched from several starting structures in PBEsol, corrected for its size, and set against HSE06's band edges, with the energies of the states that are stable or nearly so from a larger supercell of 96 atoms", "program": "VASP 6.6.1 for the supercells and the alignment of the band edges, and our DFT code for the host's permittivities, gap in HSE06 and competing phases, with our own scripts for the search, the relaxations and the size correction", "known_error": "As it's run here, 16 levels of single donors were 0.12 eV from measured ones on average, or 39% of their mean depth. It gave no value for 4 more, which may be the harder ones. The tests of the method as it's run here weren't blind: the calculation, and our rules for which values count, were refined after results on those cases had been seen, though nothing was fitted to them. With earlier builds and no larger supercell, a blind test missed our pass mark on 20 donors, whose depths were 0.15 eV from measured ones on average (75% of the mean depth). Formation energies were checked only for 8 interstitial 3d metals in Si, and were 0.43 eV (16%) from measured ones on average, and mostly too low.", "formation_energies": "They are VASP's, all raised by 0.01 eV, which is our DFT code's difference from it on single points at a charge of +1, each with its own elements. That is because VASP's PAW files here are lighter."}, "values": {"host_band_gap_in_HSE06_eV": 2.29, "stable_charges": [1, 0], "transition_levels": [{"charges": "+1/0", "rests_on": "a hydrogen-like model with r²SCAN's band mass", "above_valence_band_eV": 2.25, "below_conduction_band_eV": 0.04, "kind": "shallow donor"}], "formation_energy_with_fermi_level_at_valence_band_top_eV": {"+1": -0.42, "0": 1.82, "-1": 4.2}, "formation_energy_with_fermi_level_in_mid_gap_eV": 0.72, "growth_for_these_energies": {"favours_the_defect": "most", "chemical_potentials_from_elements_at_0_K_eV": {"Te": -0.24, "P": -0.4}, "in_equilibrium_with": ["solid GaTe from the Materials Project", "solid GaP from the Materials Project"]}}, "bader_charges": {"method": "Bader's partition of r²SCAN's density in our DFT code, on VASP's structures and spins, in units of e. They are usually much smaller than formal charges.", "by_the_cell's_charge": {"+1": {"guest": -0.78, "atom_that_it_replaces": -1.24, "nearest_neighbours": [{"element": "Ga", "count": 3, "mean_charge": 0.89, "in_the_perfect_crystal": 0.92}, {"element": "Al", "count": 1, "mean_charge": 2.19, "in_the_perfect_crystal": 2.21}]}}}, "second_code": {"method": "Our DFT code repeated the stable states in r²SCAN as single points on VASP's structures and spins, with its own PAW files and its own energies of the elements. It then searched each for a lower electronic state, with the spin free and the atoms held. The structures, the band edges, any change in a larger supercell and any hydrogen-like estimate are taken from the first calculation, so those aren't checked.", "formation_energy_from_the_elements_in_mid_gap": {"VASP_eV": 0.88, "dft_eV": 0.88, "difference_as_percent": 0.7}, "search_by_charge": {"+1": "It found no state more than 0.05 eV lower."}}}, "HSE06": {"method": {"name": "HSE06 supercell at one k-point, with the atoms relaxed from where r²SCAN left them after a search in PBEsol, and corrected for its size, with r²SCAN's changes of energy in a larger supercell of 96 atoms", "program": "Our DFT code, after the semilocal runs in VASP 6.6.1, with our own scripts for the search, the relaxations and the size correction", "known_error": "As it's run here, 19 levels of single donors were 0.10 eV from measured ones on average, or 32% of their mean depth. It gave no value for 1 more, which may be the harder ones. The tests of the method as it's run here weren't blind: the calculation, and our rules for which values count, were refined after results on those cases had been seen, though nothing was fitted to them. With an earlier build of VASP, no larger supercell and the atoms held, a blind test missed our pass mark on 20 donors, whose depths were 0.13 eV from measured ones on average (59% of the mean depth)."}, "values": {"host_band_gap_eV": 2.29, "stable_charges": [1, 0], "transition_levels": [{"charges": "+1/0", "rests_on": "a hydrogen-like model with r²SCAN's band mass", "above_valence_band_eV": 2.25, "below_conduction_band_eV": 0.04, "kind": "shallow donor"}]}}, "DD-RSH-CAM": {"method": {"name": "DD-RSH-CAM supercell at one k-point, with the atoms relaxed from where r²SCAN left them after a search in PBEsol, and corrected for its size, with r²SCAN's changes of energy in a larger supercell of 96 atoms", "program": "Our DFT code, after the semilocal runs in VASP 6.6.1, with our own scripts for the search, the relaxations and the size correction", "known_error": "As it's run here, 20 levels of single donors were 0.15 eV from measured ones on average, or 50% of their mean depth, and mostly too deep. The tests of the method as it's run here weren't blind: the calculation, and our rules for which values count, were refined after results on those cases had been seen, though nothing was fitted to them. With an earlier build of VASP, no larger supercell and the atoms held, a blind test missed our pass mark on 17 donors, whose depths were 0.19 eV from measured ones on average (79% of the mean depth)."}, "values": {"host_band_gap_eV": 2.37, "stable_charges": [1, 0], "transition_levels": [{"charges": "+1/0", "rests_on": "a hydrogen-like model with r²SCAN's band mass", "above_valence_band_eV": 2.33, "below_conduction_band_eV": 0.04, "kind": "shallow donor"}]}}}, "agreement": "The functionals r²SCAN, HSE06 and DD-RSH-CAM agree that this defect can turn positive (a donor level), and that it is stable at a charge of +1 and 0. A level counts here however deep it is, and needn't dope the crystal. The one level that can be compared is (+1/0): r²SCAN, HSE06 and DD-RSH-CAM make it shallow by the same hydrogen-like model, and differ by under 1% of the gap. These results aren't independent: the hybrids start from r²SCAN's structures and spins, or from each other's, and try no other charge, and r²SCAN takes HSE06's band edges.", "formation_energy_from_the_elements_in_mid_gap": {"about": "The guest comes from its element at 0 K, and any atom that it replaces returns to its own, so no compound limits their chemical potentials. The Fermi level is in the middle of HSE06's gap, and each method has its own lowest charge there. The elements have r²SCAN's structures and magnetic orders in each method, but for weak moments and moves worth under 0.05 eV, and any change that r²SCAN found in a larger supercell is added in each. Unless it's noted otherwise, the r²SCAN and rev-vdW-DF2 values are VASP's, shifted by our DFT code's difference from it on single points in r²SCAN. The HSE06 value comes from the same code and supercells as its levels, with no dispersion forces. The rev-vdW-DF2 value comes from single points in VASP on r²SCAN's structures and spins, at each charge within 0.5 eV of the lowest in r²SCAN. HSE06's and rev-vdW-DF2's formation energies haven't been checked against measurements.", "r²SCAN": {"program": "VASP, shifted towards our DFT code", "charge": 1, "energy_eV": 0.88}, "HSE06": {"program": "our DFT code", "charge": 1, "energy_eV": 0.81, "by_charge_with_fermi_level_at_valence_band_top_eV": {"+1": -0.34}}, "rev-vdW-DF2": {"program": "VASP, shifted towards our DFT code", "charge": 1, "energy_eV": 0.98}, "agreement": {"on_the_sign": "they agree", "spread_eV": 0.17, "spread_as_percent_of_the_mean_size": 19}}, "explaining_quantities": {"about": "These are for the first supercell, and the charges that came out stable, except those whose energy is only an estimate. Each functional relaxes from the last one's structure, and stops once it's predicted to gain under 8 meV more (16 in r²SCAN, after its first step), so distances may be a few hundredths of an Å off its own minimum, or still the last one's. One k-point can split bonds that should be equal, by as much as 6% for a soft centre in a narrow gap, and so a splitting of that size doesn't show a real distortion. A guest's move off its site may be false too. Orbitals are Kohn–Sham ones at the supercell's one k-point, which misses the band edges, and count from that functional's own valence-band top with no correction for the cell's charge, so they aren't transition levels. The nearest atoms needn't all be bonded.", "host_band_edges_on_r²SCAN's_structure_with_the_mean_potentials_aligned": {"r²SCAN": {"valence_band_top_eV": 0.0, "conduction_band_bottom_eV": 1.89}, "HSE06": {"valence_band_top_eV": -0.26, "conduction_band_bottom_eV": 2.03}}, "host_static_permittivity_in_r²SCAN_principal_values": [10.9, 10.9, 10.9], "r²SCAN": {"moments_and_shares": "within VASP's atomic spheres", "nearest_atoms_of_the_replaced_atom_Å": {"Ga": [2.36, 2.36, 2.36], "Al": [2.36]}, "by_charge": {"+1": {"no_atom_moved_in_this_functional": true, "nearest_atoms_Å": {"Al": [2.63], "Ga": [2.63, 2.64, 2.64]}, "guest_off_its_site_Å": 0.01, "largest_move_of_a_host_atom_Å": 0.28, "the_cell's_moment_μB": 0, "highest_filled_orbital": {"eV": -0.69, "percent_on_the_guest": 4}, "lowest_empty_orbital": {"eV": 1.96, "percent_on_the_guest": 3}}}}, "HSE06": {"moments_and_shares": "Hirshfeld's and Voronoi's, in our DFT code", "nearest_atoms_of_the_replaced_atom_Å": {"Ga": [2.36, 2.36, 2.36], "Al": [2.36]}, "by_charge": {"+1": {"no_atom_moved_in_this_functional": true, "nearest_atoms_Å": {"Al": [2.63], "Ga": [2.63, 2.64, 2.64]}, "guest_off_its_site_Å": 0.01, "largest_move_of_a_host_atom_Å": 0.28, "the_cell's_moment_μB": 0, "highest_filled_orbital": {"eV": -0.73, "percent_on_the_guest": 3}, "lowest_empty_orbital": {"eV": 2.39, "percent_on_the_guest": 2}}}}, "DD-RSH-CAM": {"moments_and_shares": "Hirshfeld's and Voronoi's, in our DFT code", "nearest_atoms_of_the_replaced_atom_Å": {"Al": [2.35], "Ga": [2.37, 2.37, 2.37]}, "by_charge": {"+1": {"no_atom_moved_in_this_functional": true, "nearest_atoms_Å": {"Al": [2.62], "Ga": [2.64, 2.64, 2.64]}, "guest_off_its_site_Å": 0.01, "largest_move_of_a_host_atom_Å": 0.28, "the_cell's_moment_μB": 0, "highest_filled_orbital": {"eV": -0.72, "percent_on_the_guest": 3}, "lowest_empty_orbital": {"eV": 2.5, "percent_on_the_guest": 2}}}}}, "structure": {"host": {"relaxed_in": "r²SCAN", "relaxed_by": "our DFT code", "cell": {"a": 5.459}, "sites": [["Ga", "3c", 0, 0.5, 0.5], ["Al", "1a", 0, 0, 0], ["P", "4e", 0.25, 0.25, 0.25]], "starting_structure": "an ordered model of a disordered alloy, made by putting other elements into a structure from the Materials Project or the Crystallography Open Database and relaxing it with the learned potential PET-OMat"}, "defect_in_r²SCAN": {"supercell_vectors_Å": [[-5.459, -5.459, 5.459], [-5.459, 5.459, 5.459], [-5.459, 0.0, -10.919]], "the_16_nearest_atoms_from_the_guest_by_charge_Å": {"+1": [["Al", -1.52, -1.52, -1.52], ["Ga", 1.52, 1.52, -1.53], ["Ga", -1.53, 1.52, 1.52], ["Ga", 1.52, -1.53, 1.52], ["P", 0.01, 2.76, 2.76], ["P", 2.76, 2.76, 0.01], ["P", -2.77, -0.03, 2.75], ["P", 2.76, 0.01, 2.76], ["P", 2.76, -0.02, -2.76], ["P", -2.77, 2.75, -0.02], ["P", -0.02, 2.76, -2.78], ["P", -0.02, -2.78, 2.76], ["P", 2.76, -2.78, -0.02], ["P", -2.77, -2.77, 0.0], ["P", -2.77, 0.01, -2.77], ["P", 0.0, -2.77, -2.77]]}}}, "notes": {"on all the methods": ["Charges from +1 to −1 were calculated, in a supercell of 48 atoms whose images lie 9.5 Å apart. There, at one mean-value k-point, away from Γ, VASP relaxed 30 defect structures with PBEsol, and then, with r²SCAN, the best at each charge that the defect held. A relaxation stops, often at its first step in the second functional, once it is predicted to gain under 4 meV more in the first or 8 meV in the second (16 after its first step), and that gain is counted. One that runs out of steps may have up to 50 meV left. The size correction (after Kumagai and Oba) uses a static permittivity of 10.9. Of the structures in PBEsol, 16 began from random distortions, at charges of +1 and −1, and twelve of these came to no usable end. Where PBEsol left other forms near the best there, the lowest few were relaxed in r²SCAN too. Last, two in PBEsol began from the best structure of a nearby charge. That stage found no clearly lower state that is counted.", "At a charge of −1 the extra electrons spread widely from each of the search's usual starting structures that settled in PBEsol, whose conduction band lies too low. So four distorted starting structures were relaxed again at a k-point where that band lies 0.43 eV higher. The lowest structure that kept those electrons localised was relaxed in r²SCAN at the usual k-point, and kept them there too.", "Only the nearest neighbours are listed, so longer bonds may be left out.", "Every value leaves out spin–orbit coupling, which in r²SCAN narrows the host's gap by 0.02 eV (1%).", "The host was relaxed with its symmetry kept. On a coarser k-mesh that both codes took, VASP's gap with the supercell's PAW files differs from our DFT code's in HSE06 by +0.000 eV (+0.0%), and in DD-RSH-CAM by +0.007 eV (+0.3%).", "DD-RSH-CAM's share of exact exchange comes from the electronic permittivity in r²SCAN, and wasn't made self-consistent. Fitted to the screening in the random-phase approximation on r²SCAN's bands, its inverse range is 1.25 Å⁻¹.", "The search can still miss a lower structure. In 91 settled defects of a random sample, twelve further random starting structures at each charge that they held lowered the least energy at some Fermi level by over 0.1 eV in 11, in r²SCAN's first supercell. The median of those falls was 0.4 eV (17% of the gap), and the largest 1.9 eV. Counting unstable charges too, 27 of 424 states fell by over 0.1 eV. This record's values include no such further random structures.", "To scale any error here, 0.1 eV is 4.4% of this crystal's gap in HSE06. The tests and other runs of ours that the methods' notes cite mostly used earlier builds of the programs."], "on r²SCAN": ["Aligned by the mean electrostatic potential, HSE06's valence-band top lies 0.26 eV below r²SCAN's, and its conduction-band bottom 0.14 eV above r²SCAN's, whose gap is 1.89 eV with the supercell's settings. Unless it is said below, a deep level stays put while those edges move, so its depth changes by that edge's shift.", "With r²SCAN, VASP also relaxed the states that are stable or nearly so in a larger supercell, of 96 atoms whose images lie 13.4 Å apart, and corrected them likewise. That changed their energies by −0.02 eV at +1 and 0.00 eV at −1. The results include those changes, while the structures are the first cell's. Any other charge takes the change of the nearest one that was repeated. Counting from the valence-band top, the first cell alone gave (+1/0) shallow, about 0.04 eV from the conduction-band bottom by a hydrogen-like model.", "The level (+1/0) is shallow: no deeper state of its electron was found by a search that began in PBEsol, and a hydrogen-like model with a calculated band mass of 0.35 free-electron masses binds it by roughly 0.04 eV. No negative state was found to be stable in the gap (though the crossing (+1/−1) lies only 0.02 eV inside the conduction band).", "At a charge of +1, it has 3 Ga at 2.64 Å and 1 Al at 2.63 Å, where P had 3 Ga at 2.36 Å and 1 Al at 2.36 Å.", "At a charge of −1 it or the atoms near it can rearrange, but the best such structure that was found misses being stable by 0.09 eV where it comes nearest: it has 1 Al at 2.60 Å and 2 Ga at 2.63 Å, where P had 3 Ga at 2.36 Å and 1 Al at 2.36 Å (of which 1 Ga is now 3.45 Å away), and one Ga atom has moved 1.3 Å away from the defect's site.", "These energies put the crystal 3 meV per atom above its competing phases of other formulas, which is within the functional's error, so it is taken as level with them, which narrows the chemical potentials' range or fixes them.", "With the Fermi level less than 0.42 eV above the valence-band top its energy is below zero, so it would form until it had pushed the Fermi level back.", "The chemical potentials rest on energies at 0 K in r²SCAN, by our DFT code, of the elements, the host and any competing phases, each relaxed within its symmetry and searched for lower magnetic states in small cells. Those phases were picked from lists of known and predicted crystals by earlier calculations and learned potentials' estimates, so one may have been missed. Unmeasured cells that seem to be only the host with a little of the guest weren't counted.", "The formation energy depends only on the difference between the two chemical potentials, and other pairs may give the same."], "on HSE06": ["Our DFT code then relaxed the perfect cell and three of the defect's structures in HSE06, on the same lattice. The perfect cell's atoms hardly moved. The valence-band top and the gap of 2.29 eV are HSE06's by our DFT code for the crystal's own cell, whose atoms were relaxed likewise, but on a k-mesh and with its symmetry kept. That hardly changed the gap.", "At each structure's end our DFT code searched for a lower electronic state, with the net spin free. The atoms were held in that search, so it can miss a state that is lower only once they have moved. For the states that count it found none more than 0.03 eV lower.", "With r²SCAN, VASP also relaxed the states that are stable or nearly so in a larger supercell, of 96 atoms whose images lie 13.4 Å apart, and corrected them likewise. That changed their energies by −0.02 eV at +1 and 0.00 eV at −1. HSE06 wasn't run in that cell, and its energies at those charges are given the same changes. Any other charge takes the change of the nearest one that was repeated.", "As the Fermi level rises through the gap, the defect's charge goes from +1 to 0. (+1/0) is shallow: no deeper state of its electron was found, and a hydrogen-like model with a calculated band mass of 0.35 free-electron masses binds it by roughly 0.04 eV. No negative state was found to be stable in the gap (though the crossing (+1/−1) lies only 0.06 eV inside the conduction band).", "Counting from the valence-band top, the study from r²SCAN's energies, in the same gap, has (+1/0) shallow, about 0.04 eV from the conduction-band bottom by a hydrogen-like model.", "At a charge of +1, it has 3 Ga at 2.64 Å and 1 Al at 2.63 Å, where P had 3 Ga at 2.36 Å and 1 Al at 2.36 Å.", "At a charge of −1 it can rearrange, but the best such structure that was found misses being stable by 0.16 eV where it comes nearest: it has 1 Al at 2.59 Å and 2 Ga at 2.63 Å, where P had 3 Ga at 2.36 Å and 1 Al at 2.36 Å (of which 1 Ga is now 3.41 Å away), and one Ga atom has moved 1.3 Å away from the defect's site.", "In HSE06 some of the charge is in a band at a charge of 0, so that state is left out.", "The defect's own relaxation in HSE06 gained 0.00 eV at +1 and 0.01 eV at −1.", "These further numbers aren't settled. A state at a charge of 0 isn't counted, since some of the charge is in a band. If it is counted, then by HSE06's own states, at +1, 0 and −1, (+1/0) lies 0.15 eV below the conduction-band bottom. The energy of so spread an electron depends on the cell. At its one k-point, the perfect crystal's lowest empty level lies 0.25 eV above the conduction-band bottom, and the electron gains up to 0.13 eV by exchange with itself.", "A shallow level's depth isn't the hybrid's own, since the model takes the mass and permittivity that the study in r²SCAN used."], "on DD-RSH-CAM": ["Our DFT code then relaxed the perfect cell and three of the defect's structures in DD-RSH-CAM, on the same lattice. The perfect cell's atoms moved by up to 0.01 Å, which gained 0.01 eV, and the defect's structures were given the same moves beforehand. The valence-band top and the gap of 2.38 eV are DD-RSH-CAM's by our DFT code for the crystal's own cell, whose atoms were relaxed likewise, but on a k-mesh and with its symmetry kept. That widened the gap by 0.01 eV. DD-RSH-CAM's share of exact exchange falls from 100% at short range to 11% at long range, which is the inverse of the crystal's electronic permittivity, and is half way between at 0.4 Å.", "At each structure's end our DFT code searched for a lower electronic state, with the net spin free. The atoms were held in that search, so it can miss a state that is lower only once they have moved. For the states that count it found none more than 0.03 eV lower.", "With r²SCAN, VASP also relaxed the states that are stable or nearly so in a larger supercell, of 96 atoms whose images lie 13.4 Å apart, and corrected them likewise. That changed their energies by −0.02 eV at +1 and 0.00 eV at −1. DD-RSH-CAM wasn't run in that cell, and its energies at those charges are given the same changes. Any other charge takes the change of the nearest one that was repeated.", "As the Fermi level rises through the gap, the defect's charge goes from +1 to 0. (+1/0) is shallow: no deeper state of its electron was found, and a hydrogen-like model with a calculated band mass of 0.35 free-electron masses binds it by roughly 0.04 eV. No negative state was found to be stable in the gap (though the crossing (+1/−1) lies only 0.02 eV inside the conduction band).", "Counting from the valence-band top, the study from r²SCAN's energies, in HSE06's gap of 2.3 eV, has (+1/0) shallow, about 0.04 eV from the conduction-band bottom by a hydrogen-like model.", "At a charge of +1, it has 1 Al at 2.62 Å and 3 Ga at 2.64 Å, where P had 1 Al at 2.35 Å and 3 Ga at 2.37 Å.", "At a charge of −1 it can rearrange, but the best such structure that was found misses being stable by 0.08 eV where it comes nearest: it has 1 Al at 2.60 Å and 2 Ga at 2.64 Å, where P had 1 Al at 2.35 Å and 3 Ga at 2.37 Å (of which 1 Ga is now 3.36 Å away), and lies 0.3 Å off the site, and one Ga atom has moved 1.3 Å away from the defect's site.", "In DD-RSH-CAM some of the charge is in a band at a charge of 0, so that state is left out.", "The defect's own relaxation in DD-RSH-CAM gained 0.00 eV at +1 and 0.02 eV at −1.", "These further numbers aren't settled. A state at a charge of 0 isn't counted, since some of the charge is in a band. If it is counted, then by DD-RSH-CAM's own states, at +1, 0 and −1, (+1/0) lies 0.21 eV below the conduction-band bottom. The energy of so spread an electron depends on the cell. At its one k-point, the perfect crystal's lowest empty level lies 0.27 eV above the conduction-band bottom, and the electron gains up to 0.21 eV by exchange with itself.", "A shallow level's depth isn't the hybrid's own, since the model takes the mass and permittivity that the study in r²SCAN used."]}, "run_times": ["HSE06 single point, with a search for lower states, in our DFT code (48 atoms): 96 s on 8 vCPUs (AMD EPYC).", "HSE06 relaxation, with a search for lower states, in our DFT code, 4 runs (48 atoms): 35 to 145 s each on 8 vCPUs (AMD EPYC).", "HSE06 band edges of the host in our DFT code (8 atoms): 6 s on 16 vCPUs (AMD EPYC).", "HSE06 relaxation of the host's own cell in our DFT code (8 atoms): 9 s on 8 vCPUs (AMD EPYC).", "HSE06 band edges of the host in our DFT code (8 atoms): 7 s on 8 vCPUs (AMD EPYC).", "DD-RSH-CAM single point, with a search for lower states, in our DFT code (48 atoms): 88 s on 8 vCPUs (AMD EPYC).", "DD-RSH-CAM relaxation, with a search for lower states, in our DFT code, 4 runs (48 atoms): 55 to 263 s each on 8 vCPUs (AMD EPYC, Intel Xeon).", "DD-RSH-CAM band edges of the host in our DFT code (8 atoms): 7 s on 16 vCPUs (AMD EPYC).", "DD-RSH-CAM relaxation of the host's own cell in our DFT code (8 atoms): 35 s on 8 vCPUs (Intel Xeon).", "DD-RSH-CAM band edges of the host in our DFT code (8 atoms): 15 s on 8 vCPUs (AMD EPYC).", "HSE06 single point of a reference in our DFT code, 2 runs (3 to 4 atoms): 9 to 22 s each on 8 vCPUs (AMD EPYC).", "r²SCAN single point, with a search for lower states, in our DFT code, 2 runs (48 atoms): 22 to 35 s each on 8 vCPUs (AMD EPYC, Intel Xeon).", "r²SCAN single point of a reference in our DFT code, 2 runs (3 to 4 atoms): 3 to 5 s each on 8 vCPUs (AMD EPYC)."]}